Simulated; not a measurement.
{"material": "NiIn with Al on 1 of 12 In sites", "family": "alloyed compounds of solder joints and wire bonds", "design": {"compound": "NiIn", "pad_additive": "none", "pad_percent": 30, "solder_additive": "Al", "solder_percent": 10}, "formula": "Ni12In11Al", "started_from": "a structure of the plain compound from a list of calculated crystals, which a learned potential may have relaxed", "space_group_of_that_start": "P6/mmm", "method": "r²SCAN, at 0 K, with the cell and atoms relaxed and without spin–orbit coupling", "check_against_measurements": {"summary": "For plain compounds the change of volume passed its check against diffraction, where differences between two missed by 1.6 percentage points (root mean square, 106 crystals), or 2.1 for those of Fe and Co (19). So did an additive's effect on it in alloys without Fe or Co, missing by 0.8 in 10 series. The heat was compared with calorimetry on 52 crystals, and on 11 additions, whose effects it missed by 3.7 kJ for each mole of atoms, against a bar of 2.5, and the energy above rivals is unchecked.", "properties": {"change of volume": {"bar": "missed, with an error in an additive's effect of 1.01 percentage points in alloys with Fe or Co, the only ones that missed, against a bar of 1 and 1.7 for predicting no change", "least_change_taken_as_resolved": "2.2 percentage points"}, "heat of reaction": {"bar": "missed, with an error in a change of 11 kJ for each mole of atoms, against a bar of 8 and 27 for predicting no change", "least_change_taken_as_resolved": "11.1 kJ/mol of atoms"}}}, "warnings": "The compound is in the lowest of the ordered structures that were tried, which isn't always the one that is known, and it may form only when hot or under pressure. Most measured compounds of Cu, Ni, Fe and Co give out more heat than is calculated, so a positive heat needn't mean that one doesn't form. The rivals are the elements and a list of binary compounds, calculated in the same way, with no solid solutions or ternary compounds. Phonons aren't tested.", "volume_change_on_forming_from_the_solid_elements_percent": -6.75, "heat_of_formation_kJ_per_mole_of_atoms": -23.08, "energy_above_its_rivals_kJ_per_mole_of_atoms": 2.03, "rivals_lowest_mixture_by_shares_of_the_atoms": {"NiAl": 0.083, "NiIn": 0.917}, "largest_move_of_an_atom_on_relaxing_angstrom": 0.08, "largest_strain_of_the_cells_shape_percent": 0.5, "passes_the_test_of_stability": true, "test_of_stability": "On relaxing, no atom moves by over 0.6 Å and the cell's shape strains by at most 12%. The crystal also lies at most 5 kJ for each mole of atoms above its rivals, or, if the compound without additives already lies above its own rivals, at most 5 kJ more than that.", "volume_cubic_angstrom_per_atom": 16.75, "density_g_per_cm3": 8.238, "structure_before_relaxing": {"cell_angstrom": [[0.0, 5.1885, 8.9867], [4.3069, 0.0, 8.9867], [4.3069, 5.1885, 0.0]], "symbols": ["Al", "In", "In", "Ni", "Ni", "Ni", "In", "In", "In", "Ni", "Ni", "Ni", "In", "In", "In", "Ni", "Ni", "Ni", "In", "In", "In", "Ni", "Ni", "Ni"], "fractional_positions": [[0.58333, 0.58333, 0.41667], [0.41667, 0.91667, 0.08333], [0.5, 0.5, -0.0], [0.5, 0.75, 0.75], [0.75, 0.5, -0.0], [0.75, 0.25, 0.25], [0.08333, 0.08333, 0.91667], [0.91667, 0.41667, 0.58333], [0.0, -0.0, 0.5], [0.0, 0.25, 0.25], [0.25, 0.0, 0.5], [0.25, 0.75, 0.75], [0.58333, 0.08333, 0.91667], [0.41667, 0.41667, 0.58333], [0.5, 0.0, 0.5], [0.5, 0.25, 0.25], [0.75, 0.0, 0.5], [0.75, 0.75, 0.75], [0.08333, 0.58333, 0.41667], [0.91667, 0.91667, 0.08333], [0.0, 0.5, -0.0], [0.0, 0.75, 0.75], [0.25, 0.5, -0.0], [0.25, 0.25, 0.25]]}, "structure_after_relaxing": {"cell_angstrom": [[-0.0, 5.203, 9.0131], [4.2861, 0.0, 9.0131], [4.2861, 5.203, -0.0]], "symbols": ["Al", "In", "In", "Ni", "Ni", "Ni", "In", "In", "In", "Ni", "Ni", "Ni", "In", "In", "In", "Ni", "Ni", "Ni", "In", "In", "In", "Ni", "Ni", "Ni"], "fractional_positions": [[0.58374, 0.58374, 0.41626], [0.41541, 0.91318, 0.08682], [0.50013, 0.50013, -0.00013], [0.50352, 0.74431, 0.74054], [0.74431, 0.50352, 0.01163], [0.74511, 0.2598, 0.25489], [0.08437, 0.08437, 0.91563], [0.91318, 0.41541, 0.58459], [0.00013, 0.00013, 0.49987], [-0.01163, 0.25946, 0.25569], [0.25946, -0.01163, 0.49648], [0.2598, 0.74511, 0.7402], [0.58191, 0.08326, 0.91674], [0.41937, 0.41937, 0.58063], [0.50279, -0.00297, 0.49721], [0.50061, 0.24986, 0.24987], [0.75013, 0.00035, 0.49939], [0.7492, 0.7492, 0.7508], [0.08326, 0.58191, 0.41809], [0.91876, 0.91876, 0.08124], [-0.00297, 0.50279, 0.00297], [0.00035, 0.75013, 0.75014], [0.24986, 0.50061, -0.00035], [0.2492, 0.2492, 0.2508]]}, "additives_sites": "One ordered arrangement, the lowest that the learned potential PET-MAD found on relaxing candidates. It also gave the starting volume.", "unused_percentage": "Where the design's additive is \"none\", nothing is added, and the percentage beside it has no effect.", "run_times": ["search of arrangements with the learned potential PET-MAD (24 atoms): 24 s on 16 vCPUs (Intel Xeon).", "r²SCAN relaxation of the cell, 2 runs (24 atoms): 548 to 872 s each on 16 vCPUs (AMD EPYC, Intel Xeon).", "r²SCAN bands in the DFT code (24 atoms): 64 s on 16 vCPUs (AMD EPYC)."]}